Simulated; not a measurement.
{"formula": "Rb4LiPu3O12", "space_group": "I4/m", "property": "electric field gradients and quadrupole couplings", "method": {"name": "r²SCAN+U (U = 1 eV on Pu)", "program": "dft", "known_error": "In our tests on 74 crystals, none a known magnet or with a U, 83 quadrupole couplings lay typically 10% from the measured ones, but small ones can be far off, and in four salts with nearly degenerate d orbitals Fe's Mössbauer splittings were mostly 1.6 to 3 times too large."}, "notes": ["The gradients are for atoms at rest. Vzz is the tensor's principal value of largest size. A coupling is the size of eQVzz/h, for the isotope's tabulated quadrupole moment Q (Stone, IAEA, INDC(NDS)-0833, 2021). A site's number counts its element's sites in the structure's order.", "Spin–orbit coupling is left out, which can move the gradients at and beside Pu. In our tests it moved some heavy elements' by next to nothing, and Bi's in Bi₂Se₃ by over half.", "The gradients are those of the magnetic state, whose order, uneven filling of the orbitals or slight distortion can give a site a gradient or an asymmetry that the structure's symmetry forbids. Where it makes a site's atoms differ, the largest is given. An NQR line leaves out the hyperfine field of that order, which would split it.", "The remaining notes are on the crystal's structure and ground state.", "With spin–orbit coupling a gap in r²SCAN+U is usually too narrow, so it needn't be nearer the real one than the gap without.", "r²SCAN+U can choose the wrong magnetic order, or give one to a crystal that really has none.", "With a U, an order of the f orbitals can distort a crystal far more than it really does."], "caution": "Some of these results are doubtful; see the notes after them.", "structure": {"cell": {"a": 8.6, "c": 8.584}, "sites": [["Rb", "8f", 0.25, 0.25, 0.25], ["Li", "2a", 0, 0, 0], ["Pu", "2b", 0, 0, 0.5], ["Pu", "4c", 0, 0.5, 0], ["O", "4d", 0, 0.5, 0.25], ["O", "4e", 0, 0, 0.281], ["O", "8h", 0.002, 0.2844, 0], ["O", "8h", 0.2592, 0.4978, 0]], "relaxed_in": "r²SCAN+U (U = 1 eV on Pu)", "starting_structure": "a calculated one from the Alexandria database"}, "values": {"sites": {"Rb": {"Vzz_1e21_V_per_m2": 2.39, "asymmetry": 0.43, "isotope": "87Rb", "quadrupole_coupling_size_MHz": 7.71, "highest_NQR_line_MHz": 3.97}, "Li": {"Vzz_1e21_V_per_m2": -0.026, "asymmetry": 0.0, "Vzz_axis": "along c (towards a neighbouring O)", "isotope": "7Li", "quadrupole_coupling_size_MHz": 0.026, "highest_NQR_line_MHz": 0.013}, "Pu1": {"Vzz_1e21_V_per_m2": null}, "Pu2": {"Vzz_1e21_V_per_m2": null}, "O1": {"Vzz_1e21_V_per_m2": 4.27, "asymmetry": 0.0, "isotope": "17O", "quadrupole_coupling_size_MHz": 2.64, "highest_NQR_line_MHz": 0.793}, "O2": {"Vzz_1e21_V_per_m2": 6.34, "asymmetry": 0.0, "isotope": "17O", "quadrupole_coupling_size_MHz": 3.93, "highest_NQR_line_MHz": 1.18}, "O3": {"Vzz_1e21_V_per_m2": 5.29, "asymmetry": 0.13, "isotope": "17O", "quadrupole_coupling_size_MHz": 3.28, "highest_NQR_line_MHz": 0.979}, "O4": {"Vzz_1e21_V_per_m2": 5.77, "asymmetry": 0.08, "isotope": "17O", "quadrupole_coupling_size_MHz": 3.57, "highest_NQR_line_MHz": 1.07}}}, "ground_state": {"method": "r²SCAN+U", "program": "dft", "energy_above_hull_meV_per_atom": 7, "magnetic_order": "ferrimagnetic"}, "notes_on_the_results": {"notes": ["In 10²¹ V/m², Vzz comes out as +81.2 (asymmetry 0.00) at Pu1 and +83.0 (asymmetry 0.28) at Pu2. That isn't given as a value, since the f shell may be partly filled, and this calculation can't be relied on for which of its orbitals are filled.", "The remaining notes are on the crystal's structure and ground state.", "The crystal's structure is within 0.1 Å of space group I4/mmm.", "The crystal's relaxation began in space group Im-3m with 20 atoms in the primitive cell, and didn't keep that symmetry.", "The ground state's moments on plutonium are the spins alone, without the orbital moments that spin–orbit coupling brings. The real moments on plutonium, and their order, may be quite different, or they may vanish.", "The electrons with a U may settle in several states, and this is the lowest that a search found in this cell."]}, "run_times": {"this_property": ["r²SCAN+U single point with electric field gradients (20 atoms, 150 k-points, spin-polarised): 72 s on 16 vCPUs (Intel Xeon)."]}}